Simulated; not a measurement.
{"formula": "AsO2", "space_group": "Pnma", "property": "surface energy and band edges", "of": {"face": "(0 0 1)", "termination": "2 O (out of AsO2), with As at 0.12 Å, As (out of AsO2) at 1.07 Å, 2 O at 1.92 Å, 2 O at 2.73 Å, AsO2 at 3.61 Å, As at 3.75 Å, As at 4.53 Å and AsO2 at 4.67 Å beneath it as cut"}, "method": {"name": "r²SCAN+rVV10 on a slab, with HSE06 for the band edges that are marked so", "program": "our DFT code", "known_error": "In our tests on ten faces, ionisation energies were on average 0.4 eV off in HSE06 and 0.8 in r²SCAN, and up to 1.1 and 1.7 too low (MgO), and seven faces' affinities 0.3 and 0.4 eV off on average, and up to 0.9 and 1.2; the surface energy is untested."}, "notes": ["The cut parts groups that share a corner in the crystal, and leaves the bridging O on only one of them. Such a face may bond again in a way that wasn't found, and lie much lower.", "The band edges are the crystal's own, and leave out the face's states in the gap.", "Layers, chains or molecules can stay where the learned potential left them, with forces under the limit, so the outer atoms' moves are unsure.", "The cut isn't flat, but goes round some atoms.", "The cut breaks 4.5 As–O (1.83 Å) bonds per nm², for the two new faces together.", "The slab is bare and stoichiometric. A learned potential (PET-OMat) chose its cut and starting positions, from which r²SCAN+rVV10 relaxed it, with its middle held. A reconstruction may have been missed.", "The remaining notes are on the crystal's structure and ground state.", "The gap in r²SCAN+rVV10 is typically 20 to 30% too narrow, by our tests."], "caution": "Some of these results are doubtful; see the notes after them.", "structure": {"cell": {"a": 8.458, "b": 5.242, "c": 7.251}, "sites": [["As", "4c", 0.0722, 0.25, 0.1731], ["As", "4c", 0.2665, 0.25, 0.8044], ["O", "4c", 0.2495, 0.25, 0.0555], ["O", "4c", 0.4069, 0.25, 0.4434], ["O", "8d", 0.0846, 0.5045, 0.321]], "relaxed_in": "r²SCAN+rVV10", "starting_structure": "a measured one from the Crystallography Open Database", "slab": {"atoms": 72, "thickness_A": 21.8, "surface_cell": {"a": 5.24, "b": 8.46, "gamma": 90.0}}}, "values": {"surface_energy_J_per_m2": 0.6, "ionisation_energy_eV": 7.79, "electron_affinity_eV": 3.3, "ionisation_energy_hse06_eV": 8.41, "electron_affinity_hse06_eV": 2.88, "gap_at_face_eV": 3.86, "filled_surface_states_above_valence_top_eV": 0.41, "empty_surface_states_below_conduction_bottom_eV": 0.23, "tensile_surface_stress_averaged_over_directions_N_per_m": -0.9, "outer_atoms_move_out_from_slab_middle_A": {"O": -0.26}}, "ground_state": {"method": "r²SCAN+rVV10", "program": "our DFT code", "energy_above_hull_meV_per_atom": 0, "magnetic_order": "none"}, "notes_on_the_results": {"notes": ["Relaxing forms new As–O bonds of 1.81 Å in place of severed ones.", "It moves As atoms by up to 1.1 Å, so the values are of a face that has rearranged, and may no longer end as it was cut.", "The remaining notes are on the crystal's structure and ground state.", "Only estimates put some other structures of this formula higher, so one may still be lower. They rest partly on a stored DFT result in ABINIT's r²SCAN, shifted by a fit to the scale of our DFT code's r²SCAN+rVV10, and partly on structures that a learned potential relaxed, and DFT didn't."]}, "run_times": {"this_property": ["The learned potential PET-OMat, first guess at the structure, which DFT may not use (24 atoms): 13 s on 4 vCPUs (Intel Xeon).", "The learned potential PET-OMat, screening and relaxations of candidate slabs, 4 runs: from 4.4 min (at most 128 atoms, 1 face) to 25 min (at most 128 atoms, 12 faces) on 16 vCPUs (AMD EPYC), summing to 52 min.", "Our DFT code, r²SCAN+rVV10 relaxation in a fixed cell, 6 runs (cell with vacuum): from 21 s (48 atoms, 12 k-points, 7 steps) to 46 s (72 atoms, 8 k-points, 8 steps) on 16 vCPUs (AMD EPYC), summing to 3.6 min.", "Our DFT code, r²SCAN+rVV10 single point, 8 runs (cell with vacuum): from 12 s (48 atoms, 6 k-points) to 29 s (72 atoms, 8 k-points) on 16 vCPUs (AMD EPYC), summing to 2.6 min.", "Our DFT code, r²SCAN+rVV10 single point, 4 runs: from 13 s (24 atoms, 36 k-points) to 31 s (48 atoms, 6 k-points, cell with vacuum) on 4 vCPUs (AMD EPYC), summing to 81 s.", "Our DFT code, r²SCAN+rVV10 single point with band energies, 3 runs (72 atoms, cell with vacuum): from 50 s to 66 s (both of those: 12 k-points, bands at 22 k-points) on 16 vCPUs (AMD EPYC), summing to 3.0 min.", "Our DFT code, r²SCAN+rVV10 single point with band energies, 2 runs (24 atoms, bands at 1 k-point): 13 s (24 k-points) and 16 s (36 k-points) on 4 vCPUs (AMD EPYC).", "Our DFT code, HSE06 single point with band energies (24 atoms, 24 k-points, bands at 4 k-points): 31 s on 16 vCPUs (AMD EPYC).", "Our DFT code, HSE06 single point, 3 runs (48 atoms, 6 k-points, cell with vacuum): 47 to 98 s each on 16 vCPUs (AMD EPYC), summing to 3.7 min.", "Together these used 18 vCPU-hours.", "These runs were for 3 cuts of its faces together."]}}